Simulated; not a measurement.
{"formula": "Ba2PtZn3Sn4", "space_group": "P-4m2", "property": "relaxed structure and formation energy", "method": {"name": "r²SCAN", "program": "dft", "known_error": "On alloys and other crystals with few anions or none in our tests, it missed measured formation enthalpies by 0.05 eV per atom and volumes by 1.5% on average. Its competing phases and elements may have used any of our builds. Put on one zero, their energies agreed within 0.13 meV per atom in nine of ten, but about one magnetic run in fifty ended in another state."}, "notes": ["A learned potential took the relaxation's first steps, and DFT finished it. No distortion of lower symmetry was looked for, except any that an order of spins or orbitals brings, so the crystal may be unstable against one.", "The values with spin–orbit coupling rest on a further run, with no atom moved. All the others leave it out.", "The hull is built from a list of measured and predicted phases of these elements, in the same method. Most of those were relaxed by a learned potential and then loosely by DFT, which in a few left the potential's cell as it was.", "In our tests the cohesive energies of 22 transition metals missed by 0.4 eV per atom on average, and a compound carries its elements' errors in proportion.", "The states at the Fermi level are averaged over about 0.1 eV.", "A label such as Zn1 counts that element's sites, in the structure's order.", "The formation energy is relative to bcc Ba, fcc Pt, hcp Zn and grey Sn.", "Our list of phases has no other structure of this formula, so none was compared.", "r²SCAN puts grey tin, the reference for Sn, about 0.1 eV per atom too far below white tin, the metal (against the real difference in Mehl et al., arXiv:2010.07168). So a metal's formation energy can be about 0.1 eV too high for each Sn atom, as our fit to measured intermetallics also finds, with a wide scatter. That changes its energy above the hull only where elemental Sn is a competing phase."], "values": {"formation_energy_eV_per_atom": -0.528, "energy_above_hull_meV_per_atom": 65, "cohesive_energy_eV_per_atom": 3.25, "band_gap_eV": 0.0, "states_at_fermi_level_per_eV_per_atom": 0.4, "unenhanced_sommerfeld_coefficient_mJ_per_K2_per_mol_of_atoms": 0.95, "density_g_per_cm3": 7.49, "volume_Å3_per_atom": 25.3, "magnetic_order": "none", "formation_energy_with_spin_orbit_eV_per_atom": -0.521, "band_gap_with_spin_orbit_eV": 0.0, "states_at_fermi_level_with_spin_orbit_per_eV_per_atom": 0.41, "dimensions_of_bonding": 3, "is_polar": false, "nearest_neighbours_Å": {"Pt–Sn": 2.73, "Zn–Sn": 2.73, "Ba–Pt": 3.58}, "neighbours": {"Ba": "2 Pt at 3.58 Å, 6 Zn (2 at 3.58 and 4 at 3.64 Å) and 8 Sn (4 at 3.64 and 4 at 3.74 Å) [1 more Sn at 4.00 Å]", "Pt": "4 Sn at 2.73 Å, 4 Zn at 3.37 Å and 4 Ba at 3.58 Å", "Zn1": "4 Sn at 2.73 Å, 4 Pt at 3.37 Å and 4 Ba at 3.58 Å", "Zn2": "5 Sn (1 at 2.73 and 4 at 2.82 Å) and 4 Ba at 3.64 Å", "Sn1 and Sn2": "4 Zn at 2.82 Å, 4 Sn at 3.37 Å and 4 Ba at 3.74 Å [distorted cuboctahedron]", "Sn3": "2 Pt at 2.73 Å, 3 Zn at 2.73 Å and 4 Ba at 3.64 Å [1 more Ba at 4.00 Å]"}, "lowest_mixture_of_other_formulas": [{"formula": "BaSn2", "space_group": "P-3m1", "share_of_atoms": 0.6, "formation_energy_eV_per_atom": -0.696, "structure_is_from": "the Materials Project"}, {"formula": "PtZn3", "space_group": "I4/mmm", "share_of_atoms": 0.4, "formation_energy_eV_per_atom": -0.441, "structure_is_from": "the Materials Project"}], "energy_above_that_mixture_meV_per_atom": 65}, "structure": {"cell": {"a": 4.772, "c": 11.108}, "sites": [["Ba", "2g", 0, 0.5, 0.2408], ["Pt", "1a", 0, 0, 0], ["Zn", "1b", 0.5, 0.5, 0], ["Zn", "2g", 0, 0.5, 0.6355], ["Sn", "1c", 0.5, 0.5, 0.5], ["Sn", "1d", 0, 0, 0.5], ["Sn", "2g", 0, 0.5, 0.8811]], "relaxed_in": "r²SCAN", "before_relaxation": {"source": "a calculated one from the Alexandria database", "space_group": "P-4m2", "cell": {"a": 4.791, "c": 11.294}, "sites": [["Ba", "2g", 0, 0.5, 0.2414], ["Pt", "1a", 0, 0, 0], ["Zn", "1b", 0.5, 0.5, 0], ["Zn", "2g", 0, 0.5, 0.6375], ["Sn", "1c", 0.5, 0.5, 0.5], ["Sn", "1d", 0, 0, 0.5], ["Sn", "2g", 0, 0.5, 0.8804]]}}, "notes_on_the_results": {"notes": ["No lower state came from starting with parallel spins."]}, "run_times": {"relaxation_and_ground_state": ["The learned potential PET-MAD, first guess at the structure, which DFT may not use (10 atoms): 13 s on 4 vCPUs (AMD EPYC).", "r²SCAN single point, 5 runs (10 atoms): from 12 s (128 k-points, light settings) to 23 s (128 k-points, spin-polarised, light settings) on 4 vCPUs (AMD EPYC), summing to 91 s.", "r²SCAN relaxation (10 atoms, 144 k-points, 5 steps): 28 s on 4 vCPUs (AMD EPYC).", "r²SCAN relaxation (10 atoms, 384 k-points, 4 steps): 14 s on 16 vCPUs (AMD EPYC).", "r²SCAN single point with band energies (10 atoms, 192 k-points, bands at 101 k-points): 15 s on 16 vCPUs (AMD EPYC).", "r²SCAN single point with density of states (10 atoms, 72 k-points, 576-point k-mesh for the density of states): 25 s on 4 vCPUs (AMD EPYC).", "r²SCAN+SOC single point with density of states (10 atoms, 72 k-points, 576-point k-mesh for the density of states): 31 s on 16 vCPUs (AMD EPYC).", "Together these used 26 vCPU-minutes."]}}